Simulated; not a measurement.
{"material": "amorphous SiO₂/largely crystalline HfO₂ with an oxide layer of 75% Na and 25% Ta", "family": "dipole layers between amorphous silica and largely crystalline hafnia", "design": {"dopant": "Na", "codopant": "Ta", "share": 25}, "added_cations_1e14_per_cm2": {"Na": 5.44, "Ta": 1.81}, "method": "Learned potentials made this structure. NEP89 quenched the two films, and PET-MAD relaxed them, and then, with every mass set to 25 u, melted the middle of the stack at 5000 K, held it at 3200 K for 4.5 ps, cooled it to 1400 K in 9 ps and then to 100 K, and relaxed it. r²SCAN at 500 eV (PAW, Γ point, dipole correction) then relaxed it for up to 12 steps, towards 0.12 eV/Å. Atoms tagged 0 stayed where the potentials put them, and those tagged 2 moved as one body. The undoped stacks' and crystalline oxides' values were calculated beforehand in the DFT code, with the same PAW files. A threshold shift is the vacuum step of a blank, which is the same stack with a layer of HfO₂, less this stack's.", "check_against_measurements": "This method missed its check: for six elements, differences between mean shifts were 0.32 V off, where 0.25 was allowed and predicting no change gives 0.44. That supports a large change's direction, and not its size. The other quantities are unchecked. No measured shift was compared for Na.", "limits": "There is no silicon channel, gate metal or fixed charge, and the layer was put at the interface by hand. The potentials have no explicit long-range electrostatics. PET-MAD's energies favour large dipoles more than r²SCAN's do, so it probably exaggerates differences between layers. The slab's free faces can set its gap. The melt's height is fixed by an assumed volume for each oxide, which the added thickness mostly repeats.", "note": "This is one small glass. Its step scatters from glass to glass by 0.6 to 1.2 V, depending on the layer, so only the mean of many is a prediction. A state's shares are as the DFT code divides it among the atoms, and another division would give other shares.", "zero_of_the_shifts": "The blank only adds HfO₂ to HfO₂, which should shift nothing, yet its vacuum step lies 0.26 ± 0.05 V from that of the stack with no layer, for an unknown cause. So the zero of these shifts is unsure by about that much, and those from the blank were mostly more negative than the measured ones.", "threshold_shift_of_all_cells_V": {"mean": -1.334, "standard_error": 0.088, "cells": 127, "mean_from_the_stack_with_no_layer": -1.066}, "r2SCAN": {"vacuum_step_hafnia_less_silica_eV": -0.544, "slab_gap_eV": 3.834, "highest_filled_state_shares": {"O": 0.93, "Si": 0.05, "Hf": 0.0, "Ta": 0.0, "Na": 0.01}, "lowest_empty_state_shares": {"O": 0.49, "Si": 0.0, "Hf": 0.5, "Ta": 0.01, "Na": 0.0}, "threshold_shift_V": -1.131, "largest_force_left_eV_per_angstrom": 0.113, "dopants": {"Na": {"effective_coordination_number": 3.96, "oxygen_bond_angstrom": 2.397, "share_of_its_oxygens_on_Si": 0.57, "share_of_its_oxygens_on_Hf": 0.61}, "Ta": {"effective_coordination_number": 4.69, "oxygen_bond_angstrom": 1.926, "share_of_its_oxygens_on_Si": 0.27, "share_of_its_oxygens_on_Hf": 0.73}}, "Si_O_Si_bridges": 42, "oxygens_on_one_Si": 12, "O_O_bonds": 0}, "structure_from_the_learned_potentials": {"cell_angstrom": [10.5, 10.5, 29.0], "elements": "O O O Si O O O Si Si Si O O O O Si O O O O O O O O O O Si Si O O O Si Si O Si O O Si O O O Si Si Si O Si O O Si O O O O O O O O Si O Si O O Si Si O Si O Si Si O Si O O O Hf O O Hf O O Hf O O O Hf O O Hf Hf Hf O O Hf Hf O O O Hf Hf O O O O O O O Hf O Hf Hf Hf O O O O O O O Hf O O Hf O O Hf O Hf O O O Hf Hf O Hf O O O O O O O O Hf Hf O Ta Na Ta O Na O O O O O Na O Na Na O Na", "tags": "1001110110101101100000101001101011100010000010100111001000101100001101112212211111121222211122112122221221111212122211112211211111112121122221211111111111111111", "positions_angstrom": [[7.023, 9.962, 10.018], [8.244, 7.063, 5.41], [1.873, 1.411, 7.229], [3.541, 5.543, 11.253], [5.091, 6.042, 10.984], [2.408, 6.426, 10.446], [1.326, 9.439, 7.498], [6.693, 5.708, 11.268], [9.672, 2.588, 9.844], [7.905, 9.722, 8.705], [6.699, 1.498, 12.035], [9.821, 8.393, 6.688], [8.546, 8.61, 13.993], [0.053, 0.474, 13.247], [4.308, 3.884, 6.618], [4.582, 10.386, 11.293], [5.602, 3.133, 10.414], [9.495, 9.501, 9.035], [7.973, 9.884, 5.495], [5.726, 4.216, 5.895], [7.394, 2.097, 5.762], [3.8, 10.243, 7.723], [2.175, 0.993, 11.746], [7.485, 3.846, 7.811], [7.415, 5.761, 9.783], [7.238, 3.66, 6.199], [0.405, 1.994, 6.978], [0.118, 2.385, 11.125], [6.898, 4.334, 12.121], [1.698, 5.361, 7.965], [3.05, 10.192, 11.318], [2.68, 9.256, 8.346], [3.274, 4.081, 10.613], [3.018, 9.083, 14.085], [8.345, 1.732, 10.123], [7.784, 0.582, 7.824], [1.443, 4.853, 6.434], [3.001, 4.612, 5.924], [4.969, 2.792, 13.211], [8.394, 4.509, 5.42], [8.338, 4.94, 8.669], [3.43, 1.327, 7.619], [1.965, 6.646, 8.904], [0.536, 7.417, 8.961], [7.589, 7.329, 13.858], [4.382, 4.26, 8.222], [9.366, 4.172, 9.67], [0.031, 8.687, 8.091], [7.431, 8.528, 7.667], [2.36, 9.601, 9.911], [8.533, 2.154, 14.006], [6.239, 7.598, 14.746], [0.649, 3.451, 6.342], [0.347, 5.81, 5.631], [7.216, 6.919, 12.26], [4.195, 2.248, 6.531], [9.213, 5.822, 5.946], [9.158, 5.789, 7.573], [5.997, 2.952, 11.99], [9.852, 1.128, 6.098], [2.656, 5.085, 15.272], [0.848, 1.646, 12.387], [8.248, 0.815, 6.271], [3.086, 7.684, 8.286], [8.273, 8.459, 6.251], [10.147, 2.132, 8.374], [2.378, 6.15, 14.08], [4.263, 3.342, 9.57], [3.798, 1.894, 9.091], [7.607, 0.641, 11.031], [3.1, 7.541, 14.594], [2.667, 9.007, 12.468], [9.222, 0.96, 21.314], [5.299, 9.796, 22.015], [4.232, 4.185, 17.615], [4.025, 2.654, 23.213], [5.498, 6.117, 21.702], [7.467, 8.706, 17.284], [9.58, 7.863, 20.953], [3.38, 4.971, 19.307], [8.579, 3.33, 18.298], [10.163, 5.506, 19.704], [3.112, 1.884, 15.452], [2.918, 7.68, 22.959], [7.184, 6.06, 17.61], [1.13, 4.33, 21.52], [5.392, 2.584, 21.672], [7.852, 0.917, 22.85], [0.461, 6.326, 21.502], [0.876, 0.265, 17.152], [8.138, 0.664, 18.291], [5.001, 2.136, 17.768], [2.678, 4.333, 22.822], [3.479, 9.634, 23.408], [8.856, 3.483, 21.018], [7.23, 6.892, 20.63], [0.06, 2.528, 21.779], [1.572, 0.843, 18.851], [6.097, 8.065, 22.504], [6.947, 5.904, 23.2], [3.884, 4.237, 21.177], [6.412, 4.302, 21.295], [4.405, 9.832, 14.476], [8.812, 9.438, 22.813], [1.224, 8.275, 22.05], [4.983, 1.448, 14.72], [6.761, 0.169, 14.783], [5.805, 9.14, 16.084], [7.988, 2.031, 19.636], [8.073, 7.539, 22.374], [5.809, 2.713, 16.01], [9.221, 2.587, 23.332], [1.74, 4.387, 18.238], [1.547, 2.663, 23.385], [1.648, 6.088, 23.263], [1.202, 0.671, 21.844], [3.061, 2.019, 18.24], [6.542, 7.511, 18.843], [1.839, 9.844, 14.839], [4.984, 6.232, 19.505], [10.309, 9.767, 21.251], [3.952, 7.707, 21.301], [4.824, 8.005, 17.521], [0.954, 1.119, 15.178], [6.236, 10.474, 23.59], [2.486, 3.558, 16.483], [5.521, 9.036, 19.896], [0.369, 2.406, 19.595], [1.129, 2.614, 13.644], [3.688, 8.213, 19.309], [8.714, 6.582, 16.528], [9.526, 0.207, 15.59], [7.984, 4.23, 22.698], [9.928, 5.104, 16.873], [6.515, 0.856, 21.286], [2.35, 6.632, 19.611], [8.342, 6.082, 14.612], [6.746, 2.669, 23.181], [9.377, 5.963, 22.71], [3.902, 0.858, 21.337], [4.103, 5.945, 23.221], [9.467, 9.863, 17.479], [2.777, 1.053, 22.983], [5.996, 2.456, 19.453], [10.301, 4.176, 18.495], [5.339, 5.579, 16.096], [8.502, 0.357, 13.91], [9.986, 8.032, 16.903], [8.156, 2.586, 16.213], [10.381, 10.022, 19.324], [3.289, 5.633, 12.809], [0.874, 6.405, 13.649], [0.662, 2.779, 16.407], [5.102, 0.351, 16.888], [0.788, 7.719, 11.708], [8.453, 10.263, 12.043], [0.185, 8.299, 14.736], [10.092, 4.415, 14.045], [2.598, 9.774, 19.409], [5.753, 8.636, 11.556]]}, "structure_after_r2SCAN": {"cell_angstrom": [10.5, 10.5, 29.0], "elements": "O O O Si O O O Si Si Si O O O O Si O O O O O O O O O O Si Si O O O Si Si O Si O O Si O O O Si Si Si O Si O O Si O O O O O O O O Si O Si O O Si Si O Si O Si Si O Si O O O Hf O O Hf O O Hf O O O Hf O O Hf Hf Hf O O Hf Hf O O O Hf Hf O O O O O O O Hf O Hf Hf Hf O O O O O O O Hf O O Hf O O Hf O Hf O O O Hf Hf O Hf O O O O O O O O Hf Hf O Ta Na Ta O Na O O O O O Na O Na Na O Na", "tags": "1001110110101101100000101001101011100010000010100111001000101100001101112212211111121222211122112122221221111212122211112211211111112121122221211111111111111111", "positions_angstrom": [[7.036, 9.984, 10.02], [8.244, 7.063, 5.41], [1.873, 1.411, 7.229], [3.581, 5.553, 11.225], [5.12, 6.064, 10.924], [2.426, 6.417, 10.436], [1.326, 9.439, 7.498], [6.719, 5.739, 11.22], [9.686, 2.611, 9.835], [7.905, 9.722, 8.705], [6.73, 1.515, 12.038], [9.821, 8.393, 6.688], [8.692, 8.617, 13.868], [0.198, 0.473, 13.16], [4.308, 3.884, 6.618], [4.654, 10.415, 11.171], [5.65, 3.124, 10.366], [9.495, 9.501, 9.035], [7.973, 9.884, 5.495], [5.726, 4.216, 5.895], [7.394, 2.097, 5.762], [3.8, 10.243, 7.723], [2.284, 1.051, 11.659], [7.485, 3.846, 7.811], [7.424, 5.789, 9.738], [7.238, 3.66, 6.199], [0.405, 1.994, 6.978], [0.166, 2.392, 11.08], [6.927, 4.362, 12.064], [1.698, 5.361, 7.965], [3.123, 10.225, 11.256], [2.68, 9.256, 8.346], [3.316, 4.078, 10.618], [3.15, 9.113, 14.019], [8.33, 1.798, 10.103], [7.784, 0.582, 7.824], [1.443, 4.853, 6.434], [3.001, 4.612, 5.924], [4.992, 2.843, 13.152], [8.394, 4.509, 5.42], [8.338, 4.94, 8.669], [3.43, 1.327, 7.619], [1.965, 6.646, 8.904], [0.536, 7.417, 8.961], [7.711, 7.353, 13.76], [4.382, 4.26, 8.222], [9.384, 4.194, 9.664], [0.031, 8.687, 8.091], [7.431, 8.528, 7.667], [2.363, 9.612, 9.9], [8.709, 2.178, 13.908], [6.365, 7.643, 14.637], [0.649, 3.451, 6.342], [0.347, 5.81, 5.631], [7.282, 6.953, 12.175], [4.195, 2.248, 6.531], [9.213, 5.822, 5.946], [9.158, 5.789, 7.573], [6.031, 2.978, 11.949], [9.852, 1.128, 6.098], [2.717, 5.136, 15.218], [0.954, 1.676, 12.316], [8.248, 0.815, 6.271], [3.086, 7.684, 8.286], [8.273, 8.459, 6.251], [10.147, 2.132, 8.374], [2.473, 6.203, 14.032], [4.286, 3.334, 9.564], [3.798, 1.894, 9.091], [7.628, 0.679, 11.002], [3.235, 7.576, 14.533], [2.77, 9.051, 12.412], [9.356, 0.945, 21.189], [5.433, 9.782, 21.89], [4.35, 4.185, 17.482], [4.159, 2.639, 23.087], [5.632, 6.102, 21.577], [7.603, 8.712, 17.185], [9.709, 7.856, 20.82], [3.513, 4.954, 19.193], [8.698, 3.32, 18.193], [10.28, 5.488, 19.579], [3.235, 1.919, 15.372], [3.052, 7.665, 22.834], [7.314, 6.052, 17.47], [1.264, 4.315, 21.394], [5.526, 2.569, 21.547], [7.986, 0.902, 22.725], [0.595, 6.311, 21.377], [1.011, 0.303, 17.06], [8.278, 0.669, 18.164], [5.12, 2.162, 17.653], [2.812, 4.318, 22.696], [3.613, 9.62, 23.282], [8.98, 3.459, 20.898], [7.363, 6.873, 20.501], [0.194, 2.513, 21.654], [1.718, 0.837, 18.764], [6.232, 8.05, 22.379], [7.081, 5.89, 23.074], [4.018, 4.222, 21.051], [6.547, 4.288, 21.17], [4.55, 9.855, 14.352], [8.946, 9.423, 22.687], [1.358, 8.26, 21.924], [5.099, 1.459, 14.64], [6.908, 0.192, 14.706], [5.947, 9.161, 16.003], [8.115, 2.015, 19.526], [8.207, 7.524, 22.248], [5.96, 2.718, 15.897], [9.355, 2.572, 23.207], [1.863, 4.398, 18.142], [1.681, 2.648, 23.259], [1.783, 6.074, 23.138], [1.336, 0.656, 21.719], [3.18, 2.038, 18.146], [6.672, 7.485, 18.722], [1.984, 9.872, 14.788], [5.11, 6.221, 19.365], [10.444, 9.752, 21.126], [4.086, 7.692, 21.176], [4.957, 8.006, 17.397], [1.081, 1.14, 15.095], [6.37, 10.459, 23.465], [2.582, 3.579, 16.39], [5.648, 9.013, 19.78], [0.498, 2.41, 19.473], [1.251, 2.646, 13.565], [3.814, 8.189, 19.18], [8.845, 6.595, 16.408], [9.673, 0.189, 15.491], [8.118, 4.216, 22.572], [10.042, 5.112, 16.744], [6.649, 0.841, 21.16], [2.481, 6.608, 19.511], [8.454, 6.093, 14.494], [6.88, 2.655, 23.055], [9.511, 5.948, 22.584], [4.036, 0.843, 21.211], [4.237, 5.93, 23.096], [9.617, 9.864, 17.379], [2.912, 1.038, 22.858], [6.116, 2.438, 19.329], [10.419, 4.163, 18.367], [5.472, 5.567, 15.966], [8.634, 0.381, 13.835], [10.122, 8.037, 16.8], [8.284, 2.624, 16.099], [10.523, 10.019, 19.206], [3.382, 5.659, 12.782], [0.979, 6.481, 13.583], [0.759, 2.804, 16.308], [5.199, 0.38, 16.747], [0.826, 7.822, 11.68], [8.564, 10.328, 11.957], [0.315, 8.356, 14.666], [10.241, 4.434, 13.999], [2.732, 9.753, 19.295], [5.772, 8.664, 11.626]]}, "run_times": ["melt and quench of 2 cells with the learned potential PET-MAD, 64 runs (160 atoms): 1,994 to 6,026 s each on 4 vCPUs (AMD EPYC, Intel Xeon).", "r²SCAN relaxation, 127 runs (160 atoms): 106 to 1,113 s each on 16 vCPUs (AMD EPYC, Intel Xeon).", "HSE06 single point, 4 runs (160 atoms): 590 to 739 s each on 16 vCPUs (AMD EPYC, Intel Xeon)."]}